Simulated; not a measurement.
{"formula": "KH2ICl8", "space_group": "P-1", "property": "band gap", "method": {"name": "HSE06, without phonons or spin–orbit coupling, but for the values that name the coupling", "program": "dft", "known_error": "In our tests on 150 semiconductors to which it gave 1 to 4 eV, HSE06 missed the measured gap by 0.3 eV on average, and was up to about 1 eV too narrow in ionic ones."}, "notes": ["The change that spin–orbit coupling makes to the gap is from HSE06 made self-consistent with it.", "In our tests on 16 gaps under 4 eV, HSE06 with the coupling was 0.2 eV narrower than measured on average, and it can be 1 eV narrower in an ionic crystal.", "Coordinates of k are in the reciprocal axes of the conventional cell."], "structure": {"cell": {"a": 6.324, "b": 6.493, "c": 8.227, "alpha": 71.57, "beta": 78.07, "gamma": 81.13}, "sites": [["K", "1a", 0, 0, 0], ["H", "2i", 0.4581, 0.2686, 0.2068], ["I", "1g", 0, 0.5, 0.5], ["Cl", "2i", 0.0527, 0.5185, 0.7889], ["Cl", "2i", 0.1711, 0.8465, 0.3526], ["Cl", "2i", 0.361, 0.2833, 0.4768], ["Cl", "2i", 0.5095, 0.2169, 0.0618]], "relaxed_in": "r²SCAN+rVV10", "starting_structure": "a calculated one from the Alexandria database"}, "values": {"band_gap_eV": 2.74, "gap_type": "indirect", "valence_top_at": "zone-boundary point k = (0.5, 0, 0.5)", "conduction_bottom_at": "zone-boundary point k = (0, 0.5, 0.5)", "least_direct_gap_eV": 2.79, "least_direct_gap_at": "zone-boundary point k = (0.5, 0, 0.5)", "band_gap_with_spin_orbit_eV": 2.49, "least_direct_gap_with_spin_orbit_eV": 2.53}, "ground_state": {"method": "r²SCAN+rVV10", "program": "dft", "energy_above_hull_meV_per_atom": 26, "band_gap_eV": 2.27, "band_gap_with_spin_orbit_eV": 2.04, "magnetic_order": "none"}, "run_times": {"this_property": ["HSE06 single point with band energies, 2 runs (12 atoms): 7 s (18 k-points, bands at 3 k-points) and 32 s (40 k-points, bands at 6 k-points) on 16 vCPUs.", "HSE06+SOC single point with band energies (12 atoms, 18 k-points, bands at 3 k-points): 39 s on 16 vCPUs (AMD EPYC).", "Together these used 21 vCPU-minutes."]}}